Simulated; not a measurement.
{"film": "amorphous In–Ga–Zn oxide (In:Ga:Zn = 5:1:6)", "defect": "two H in an oxygen vacancy", "method": "Plane-wave PAW DFT in VASP 6.6.1, with the potentials In_d, Ga_d_GW, Zn, O and H, at 450 eV, in a periodic amorphous cell of about 72 metal atoms, made self-consistent at the one k-point (¼, ¼, ¼). Each run begins with a rough one in PBEsol, which in a charged cell gives a BRMIX warning, as it starts from neutral atoms. Every run is a single point at a structure that r²SCAN relaxed in our DFT code, in a cell that a learned potential had quenched. A defect's structure is a minimum from a search about one site. It needn't be the lowest there, nor its charge the stable one. The cell has one defect for about 100 O, and a uniform background cancels any charge. Its O are matched to the perfect film's by the least movement, which also names any vacant site, and a distance from the defect is from the nearest of that site and its H. r²SCAN and LAK are meta-GGAs, and HSE06 is a screened hybrid. A shift is a core electron's binding energy, as XPS sees it, less its element's mean in the perfect cell. An initial-state shift has no hole, and is that of the depth of r²SCAN's 1s level, for the metals too. A shift with the hole comes from the cost in total energy of taking an electron from one atom's O 1s, In 3d, Ga 2p or Zn 2p shell and out of the cell, while the valence electrons relax, without spin, and the atoms and the other core electrons are held. That cost less the 1s level's depth is set against its mean over eight O, or two atoms of that metal, drawn at random from the perfect cell, and the difference is added to the initial-state shift. A defect's cell is aligned with the perfect one on the levels of the half of the atoms that lie furthest from the defect. The atoms described are any hydroxyl's O, the nearest metal to any H on metal and, where electrons are trapped, the nearby metal or pair of metals whose spheres gain most s electrons in r²SCAN. Beside an H, those must also match the metals that hold the electrons in our DFT code. If that leaves no O or no metal, the most changed one is added, which is that within 4 Å whose 1s level the defect moves most, up or down. In, Ga and Zn count as bonded to O within 2.65, 2.35 and 2.5 Å, and to H within 2.45, 2.2 and 2.25, and H to O within 1.3.", "film's_making": "The film is modelled by 7 cubic, periodic and stoichiometric cells of 162 atoms, with no surface and no hydrogen of their own. A learned potential cooled each from a melt, at 10 K/ps from 1,900 to 700 K, at no pressure. 1 more of this film's cells was dropped for beginning to crystallise. r²SCAN relaxed the cells to zero pressure, though a cube keeps a shear stress of about 1 GPa, and aged them: it put a vacancy (neutral, and +2) or a proton at each O, or a hydride beside each metal atom, relaxed, undid that and relaxed again, and kept any form that was over 0.04 eV lower with no O–O or metal–metal bond. A wider search can still find lower ones. A sputtered or ALD film isn't made so, and its structure may differ.", "known_errors": "An initial-state shift can have the wrong sign beside a defect: in our first 450 or so defects, r²SCAN's hole added 0.4 to 1.0 eV at a hydroxyl, and took 0.3 to 1.0 eV from a metal with trapped electrons, 0.2 ± 0.1 from a hydride's metal and 0.1 ± 0.2 from an O beside a vacancy. Beside a charged defect that was alone, with no free carriers, the shifts would be roughly 0.2 eV higher for each positive charge and lower for each negative one, which can be 100% of them, and that isn't added. The few drawn atoms leave the zero of the shifts with a hole unsure by about 0.04 eV, or 8% of a shift of 0.5 eV. In five defects' cells, a cutoff of 600 eV or four k-points moved r²SCAN's shifts by at most 0.01 eV, or 2% of their mean size. Between gases, such shifts were within about 5% of those of PySCF with all electrons, though each metal had only two or three gases. No larger cell was tried, and no second code has repeated a film.", "lab_check": "Against hydroxyls' measured O 1s shifts in eight crystalline hydroxides and oxyhydroxides, r²SCAN's were 14% (0.16 eV) off on average, mostly too small, which passes our bar of 25%. LAK's and HSE06's were 12% off. In amorphous InGaZnO₄, ZnGa₂O₄ and ZnAl₂O₄, seven separations of O 1s from a metal's line, less the same in that metal's own oxide, were 92% (0.23 eV) off in r²SCAN, which misses that bar, though the sources themselves scatter by 0.1 to 0.3 eV. The shifts of metal–metal bonds in GaSe and InSe had the right sign and were 33% too small, but are too few for a test. No shift at a vacancy or a hydride was checked.", "series": "XPS shifts: pairs of H in oxygen vacancies in amorphous In–Ga–Zn oxide (In:Ga:Zn = 5:1:6)", "cell": {"name": "cell 3, site 73", "atoms_with_no_defect": "In30 Ga6 Zn36 O90", "side_Å": 12.78, "film's_density_g/cm³": 6.14}, "charge": "+2", "hydrogen_is": "one H on metal and a hydroxyl", "metals_about_the_vacant_site_in_the_perfect_film": "InGaZn", "atoms_within_4_Å_of_the_defect_or_described_below,_by_their_numbers_in_this_cell,_xyz_in_Å": "the vacant site: -0.37 0.07 -0.38; H 161: 0.00 0.00 0.00; H 162: 2.19 2.02 -0.19; O 126: 1.62 2.23 0.62; O 119: 2.88 2.09 -1.60; Ga 33: 1.32 -0.95 0.14; Zn 60: -0.25 1.59 0.45; O 154: -0.82 -0.92 -2.31; In 3: 1.07 2.78 -2.36; O 111: -0.78 2.45 -1.30; In 10: 1.98 4.39 0.81; O 94: 0.47 -2.58 0.32; In 5: 2.79 1.62 2.41; O 129: 4.55 1.45 1.12; In 22: -1.65 0.94 -2.70; O 142: 1.41 4.56 -1.26; Zn 45: 4.04 3.64 -1.66; O 153: 2.37 -0.43 1.61; O 101: 2.69 -0.78 -1.08; O 125: -1.43 1.86 1.90; O 160: 4.14 4.32 0.17; O 149: -2.62 -2.08 -0.02; Zn 57: -1.20 -2.69 1.20; In 24: 4.32 -0.39 0.22; In 28: 3.70 0.48 -2.63; Zn 52: -2.17 -2.26 -1.94; O 104: 0.35 1.16 -3.59; O 86: 2.41 3.73 2.82; Zn 63: 5.60 3.04 0.43; In 26: -3.97 -0.54 0.45; In 13: 0.73 -0.99 -3.85; Zn 55: 0.28 -3.58 -1.43; Zn 67: -1.94 0.64 3.34", "about_this_form": ["The perfect film here is a lower form of the cell, to which the search for this defect led, though the drawn atoms are the first form's."], "atoms": [{"line": "O 1s of atom 126", "is": "a hydroxyl's O", "neighbours_(and_how_many_O_each_metal_has)": "Zn at 1.98 Å (3 O), In at 2.21 Å (6 O), In at 2.23 Å (6 O); H at 1.015 Å", "from_the_defect_Å": 1.01, "in_the_perfect_film": "Zn at 1.91 Å (4 O), In at 2.12 Å (6 O), In at 2.22 Å (6 O), In at 2.51 Å (6 O)", "moved_from_there_Å": 0.33, "initial-state_shift_in_r²SCAN_eV": 0.84, "of_which_the_change_from_the_perfect_film_eV": 1.32, "shift_with_the_hole_eV": {"r²SCAN": 1.44, "LAK": 1.57, "HSE06": 1.47}}, {"line": "Ga 2p of atom 33", "is": "the nearest metal to an H on metal", "neighbours": "O at 1.84, 1.85 and 1.87 Å; H at 1.64 Å; nearest metal Zn at 3.01 Å", "from_the_defect_Å": 1.64, "in_the_perfect_film": "O at 1.83, 1.87, 1.87 and 1.90 Å; nearest metal In at 3.06 Å", "moved_from_there_Å": 0.28, "initial-state_shift_in_r²SCAN_eV": 0.43, "of_which_the_change_from_the_perfect_film_eV": 0.55, "shift_with_the_hole_eV": {"r²SCAN": 0.27, "LAK": 0.25, "HSE06": 0.28}}], "other_atoms_within_4_Å": {"columns": "the atom (and its neighbours), its distance from the defect in Å, its initial-state shift in r²SCAN, and the change in that from the perfect film, in eV", "rows": ["O 119 (In2Zn) 1.56 0.19 0.73", "Zn 60 (3 O and 1 H, was 4 O) 1.68 0.97 1.01", "O 154 (In2Zn, was In2Zn2) 2.21 -0.38 0.11", "In 3 (5 O, was 6 O) 2.56 0.15 0.14", "O 111 (In3Zn) 2.58 0.88 0.21", "In 10 (6 O) 2.59 -0.29 0.30", "O 94 (InGaZn2) 2.64 0.52 0.29", "In 5 (6 O) 2.70 -0.35 0.00", "O 129 (In2Zn2) 2.76 0.30 0.06", "In 22 (5 O) 2.79 0.39 0.04", "O 142 (In2Ga) 2.87 0.08 0.17", "Zn 45 (4 O) 2.87 0.17 0.42", "O 153 (In2GaZn) 2.89 0.22 0.10", "O 101 (In3Ga, was In2Ga) 2.97 0.06 0.18", "O 125 (InZn2, was In2Zn2) 3.02 0.24 0.06", "O 160 (InZn3) 3.04 -0.09 0.16", "O 149 (InZn3) 3.13 0.20 -0.02", "Zn 57 (3 O, was 4 O) 3.18 0.65 0.22", "In 24 (5 O) 3.23 0.14 0.12", "In 28 (5 O) 3.25 -0.15 0.17", "Zn 52 (4 O) 3.33 -0.14 -0.25", "O 104 (In3Zn) 3.46 0.10 0.03", "O 86 (In2Zn2) 3.47 -0.45 0.06", "Zn 63 (4 O) 3.62 0.22 0.08", "In 26 (5 O) 3.75 -0.07 -0.10", "In 13 (6 O) 3.79 0.15 -0.17", "Zn 55 (4 O, was 5 O) 3.85 0.14 0.20", "Zn 67 (4 O) 3.92 0.44 0.04"]}, "initial-state_shifts_in_r²SCAN_of_the_cell's_88_O_other_than_a_hydroxyl's": {"mean_change_from_the_perfect_film_of_the_13_within_4_Å_eV": 0.16, "greatest_eV": {"here": 0.99, "at_the_same_sites_in_the_perfect_film": 0.92}, "number_over_+0.8_eV": {"here": 3, "at_the_same_sites_in_the_perfect_film": 2}}, "rough_addition_to_the_shifts_beside_the_defect_if_it_were_alone,_with_no_background_or_free_carriers,_as_a_point_charge_in_the_film's_calculated_static_permittivity_eV": 0.39, "mean_seconds_for_one_hole_on_16_vCPUs,_with_the_last_two_starting_from_r²SCAN's_orbitals": {"the start in PBEsol": 270, "r²SCAN": 492, "LAK": 585, "HSE06": 2839}, "run_times": ["r²SCAN ground state, with core levels and field gradients, in VASP, 2 runs (162 to 163 atoms): 543 to 601 s each on 16 vCPUs (Intel Xeon).", "single points with a core hole in r²SCAN, then LAK, then HSE06, in VASP, 2 runs (163 atoms): 4,139 to 4,239 s each on 16 vCPUs (AMD EPYC).", "LAK ground state, with core levels and field gradients, in VASP (163 atoms): 947 s on 16 vCPUs (AMD EPYC).", "HSE06 ground state, with core levels and field gradients, in VASP (163 atoms): 3,438 s on 16 vCPUs (AMD EPYC)."]}